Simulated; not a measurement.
{"formula": "Pt2PdAl", "space_group": "P4/mbm", "property": "relaxed structure and formation energy", "method": {"name": "r²SCAN", "program": "our DFT code", "known_error": "On alloys and other crystals with few anions or none in our tests, it missed measured formation enthalpies by 0.05 eV per atom and volumes by 1.5% on average. Its competing phases and elements may have used any of our builds. Put on one zero, their energies agreed within 0.13 meV per atom in nine of ten, but about one magnetic run in fifty ended in another state."}, "notes": ["A learned potential took the relaxation's first steps, and DFT finished it. No distortion of lower symmetry was looked for, except any that an order of spins or orbitals brings, so the crystal may be unstable against one.", "The values with spin–orbit coupling rest on a further run, with no atom moved. All the others leave it out. In our tests on six compounds, our DFT code and VASP differed by 0.01 eV per atom on average in the coupling's effect on the formation energy.", "The hull is built from a list of measured and predicted phases of these elements, in the same method. Most of those were relaxed by a learned potential and then loosely by DFT, which in a few left the potential's cell as it was.", "In our tests the cohesive energies of 22 transition metals missed by 0.4 eV per atom on average, and a compound carries its elements' errors in proportion.", "The states at the Fermi level are averaged over about 0.1 eV.", "The formation energy is relative to fcc Pt, fcc Pd (ferromagnetic in r²SCAN, unlike the real metal; the moments lower that metal by about 10 meV per Pd atom) and fcc Al."], "structure": {"cell": {"a": 5.37, "c": 4.104}, "sites": [["Pt", "4g", 0.1906, 0.6906, 0], ["Pd", "2b", 0, 0, 0.5], ["Al", "2c", 0, 0.5, 0.5]], "relaxed_in": "r²SCAN", "before_relaxation": {"source": "a calculated one from the Alexandria database", "space_group": "P4/mbm", "cell": {"a": 5.401, "c": 4.155}, "sites": [["Pt", "4g", 0.1902, 0.6902, 0], ["Pd", "2b", 0, 0, 0.5], ["Al", "2c", 0, 0.5, 0.5]]}}, "values": {"formation_energy_eV_per_atom": -0.693, "energy_above_hull_meV_per_atom": 20, "cohesive_energy_eV_per_atom": 5.46, "band_gap_eV": 0.0, "states_at_fermi_level_per_eV_per_atom": 0.71, "unenhanced_sommerfeld_coefficient_mJ_per_K2_per_mol_of_atoms": 1.68, "density_g_per_cm3": 14.69, "volume_Å3_per_atom": 14.79, "magnetic_order": "none", "formation_energy_with_spin_orbit_eV_per_atom": -0.672, "band_gap_with_spin_orbit_eV": 0.0, "states_at_fermi_level_with_spin_orbit_per_eV_per_atom": 0.76, "dimensions_of_bonding": 3, "is_polar": false, "nearest_neighbours_Å": {"Pt–Al": 2.51, "Pd–Al": 2.69}, "neighbours": {"Pt": "4 Al (2 at 2.51 and 2 at 3.12 Å), 5 Pt (4 at 2.76 and 1 at 2.89 Å) and 4 Pd at 2.83 Å", "Pd": "4 Al at 2.69 Å and 8 Pt at 2.83 Å [cuboctahedron]", "Al": "8 Pt (4 at 2.51 and 4 at 3.12 Å) and 4 Pd at 2.69 Å"}, "shortest_distances_of_other_pairs_Å": {"Pd–Pd": 3.8, "Al–Al": 3.8}, "lowest_mixture_of_other_formulas": [{"formula": "Pt3Al", "space_group": "P4/mbm", "share_of_atoms": 0.571, "formation_energy_eV_per_atom": -0.736, "structure_is_from": "the Materials Project"}, {"formula": "Pd5Al", "space_group": "Pnma", "share_of_atoms": 0.214, "formation_energy_eV_per_atom": -0.463, "structure_is_from": "the Materials Project"}, {"formula": "PdPtAl", "space_group": "Pnma", "share_of_atoms": 0.214, "formation_energy_eV_per_atom": -0.899, "structure_is_from": "our own calculations"}], "energy_above_that_mixture_meV_per_atom": 20}, "notes_on_the_results": {"notes": ["Another structure of this formula, one from Alexandria in space group Fmmm, lies 16 meV per atom below the crystal. That structure has a formation energy of −0.709 eV per atom and 14.7 Å³ per atom, and is listed with 8 atoms in its primitive cell. On its own mesh of k-points, that structure's gap is zero in r²SCAN.", "No lower state came from starting with parallel or opposed spins."]}, "run_times": {"relaxation_and_ground_state": ["The learned potential PET-MAD, first guess at the structure, which DFT may not use (8 atoms): 9 s on 4 vCPUs (AMD EPYC).", "Our DFT code, r²SCAN single point, 11 runs: from 6 s (8 atoms, 300 k-points, light settings) to 30 s (16 atoms, 150 k-points, spin-polarised, light settings) on 4 vCPUs (AMD EPYC), summing to 3.0 min.", "Our DFT code, r²SCAN single point (16 atoms, 192 k-points, spin-polarised, light settings): 12 s on 16 vCPUs (AMD EPYC).", "Our DFT code, r²SCAN relaxation (8 atoms, 300 k-points, 6 steps): 16 s on 4 vCPUs (AMD EPYC).", "Our DFT code, r²SCAN relaxation (8 atoms, 768 k-points, 5 steps): 11 s on 16 vCPUs (AMD EPYC).", "Our DFT code, r²SCAN single point with band energies (8 atoms, 360 k-points, bands at 181 k-points): 19 s on 4 vCPUs (AMD EPYC).", "Our DFT code, r²SCAN single point with density of states (8 atoms, 224 k-points, 1,792-point k-mesh for the density of states): 16 s on 4 vCPUs (AMD EPYC).", "Our DFT code, r²SCAN+SOC single point with density of states (8 atoms, 224 k-points, 1,792-point k-mesh for the density of states): 18 s on 16 vCPUs (AMD EPYC).", "Together these used 27 vCPU-minutes."]}}